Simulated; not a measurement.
{"material": "amorphous Sm₀.₆Ga₀.₄O₁.₅ on 4H-SiC", "family": "amorphous insulators on GaN and silicon carbide", "design": {"channel": "4H-SiC", "host": "Sm", "guest": "Ga", "share": 0.4, "nitrogen": 0}, "what": "one periodic stack of amorphous Sm₀.₆Ga₀.₄O₁.₅ and 4H-SiC(0001), with two interfaces", "formula": "Ga16Sm24C120H24O72Si120", "method": "Quenched from the melt with the learned potential PET-MAD, and partly relaxed in r²SCAN (our DFT code) with the channel's inner planes held. The barriers use this stack's line-up, HSE06 edges for the channel, and dielectric-dependent PBE0 edges for the vibrating glass. The channel is two mirrored halves, whose backs are capped with hydrogen and face each other across a gap.", "check_against_measurements": {"summary": "Barriers for holes were compared with 18 photoemission values from three groups, mostly of simple oxides on GaN. A change of insulator within one group's values was 0.63 eV off, against 1.03 eV for predicting no change, but among the metal oxides alone it was hardly better than predicting no change. Barriers for electrons failed the same check (1.6 eV off, no better than no change), and oxynitrides, the interface's own dipole and the other properties are unchecked.", "properties": {"barrier for holes": {"bar": "missed, with an error in a change of 0.63 eV, where 0.5 was allowed and predicting no change gives 1.03", "least_change_taken_as_resolved": "0.65 eV"}}, "failed": {"barrier for electrons": "an error in a change of 1.63 eV, against a bar of 0.50 and 1.60 for predicting no change"}}, "known_limit": "Against 12 measured cases on GaN and SiC, ten of this method's conduction edges were within about 0.8 eV, as often high as low. MgO's was about 3 eV too low, and that of an oxide of Al and Ti 1.5 eV too high. So a change in the barrier for electrons between insulators was no better than predicting none. Where our DFT code holds a lanthanide's 4f shell in the core, it uses pslibrary's PAW files with an added f projector. That projector was set by agreement with VASP, so a repeat in VASP isn't wholly independent.", "caveats": ["The learned potential treated Sm as Y. DFT has Sm with its 4f shell in the core, so the edges leave out any 4f levels.", "By our own rule, a cell is partly crystallised if its cations' strongest Bragg peak is over half a perfect crystal's. Glassy ones have 0.15 to 0.4 of it, and some lie between.", "The hybrid's gaps of these glasses can miss those of real films by about 2 eV either way. Silica's is 9.9 eV against a measured 8.9 (Afanas'ev and Stesmans, 2000), and MgO's barriers on GaN are 2.3 eV for holes and 0.1 for electrons, against a measured 1.2 and 2.8 (Supardan and colleagues, 2019)."], "quench_ps": 14.1, "partly_crystallised": false, "strongest_bragg_peak_of_the_cations": 0.207, "barriers_ev": {"electrons": -0.528, "holes": 2.697}, "r2scan_gap_at_one_k_point_ev": 0.077, "largest_force_left_ev_angstrom": 0.841, "structure_from_learned_potential": {"lattice_angstrom": [[9.228, 5.328, 0.0], [-9.228, 5.328, 0.0], [0.0, 0.0, 45.396]], "sites_fractional": [["Si", 0.0006, 0.507, 0.6044], ["Si", 0.1678, 0.8364, 0.6051], ["Si", 0.0076, 0.0044, 0.6015], ["Si", 0.1691, 0.3379, 0.604], ["Si", 0.3386, 0.67, 0.6054], ["Si", 0.3343, 0.1676, 0.6012], ["Si", 0.5004, 0.5019, 0.6029], ["Si", 0.6661, 0.8364, 0.6051], ["Si", 0.5007, 0.0027, 0.6059], ["Si", 0.6738, 0.3388, 0.6042], ["Si", 0.8332, 0.6725, 0.6042], ["Si", 0.8355, 0.1669, 0.6048], ["C", 0.171, 0.6707, 0.5914], ["C", 0.3343, 0.0001, 0.5898], ["C", 0.1699, 0.1732, 0.5885], ["C", 0.3342, 0.5033, 0.5898], ["C", 0.5009, 0.8364, 0.5906], ["C", 0.5036, 0.3358, 0.5897], ["C", 0.6659, 0.6701, 0.5901], ["C", 0.8358, 0.0009, 0.5903], ["C", 0.669, 0.168, 0.5909], ["C", 0.8359, 0.506, 0.5896], ["C", 0.0028, 0.8354, 0.5893], ["C", 0.0007, 0.337, 0.5909], ["Si", 0.1677, 0.6676, 0.549], ["Si", 0.3335, 0.9992, 0.5484], ["Si", 0.1671, 0.1682, 0.5476], ["Si", 0.3333, 0.5008, 0.5483], ["Si", 0.4999, 0.8337, 0.5489], ["Si", 0.5011, 0.3339, 0.5482], ["Si", 0.6665, 0.6675, 0.5486], ["Si", 0.8331, 0.9998, 0.5485], ["Si", 0.6669, 0.1666, 0.549], ["Si", 0.8337, 0.501, 0.5484], ["Si", 0.0005, 0.8332, 0.5482], ["Si", 0.9997, 0.3339, 0.5488], ["C", 0.1667, 0.5, 0.5345], ["C", 0.3333, 0.8333, 0.5345], ["C", 0.1667, 1.0, 0.5345], ["C", 0.3333, 0.3333, 0.5345], ["C", 0.5, 0.6667, 0.5345], ["C", 0.5, 0.1667, 0.5345], ["C", 0.6667, 0.5, 0.5345], ["C", 0.8333, 0.8333, 0.5345], ["C", 0.6667, 1.0, 0.5345], ["C", 0.8333, 0.3333, 0.5345], ["C", 0.0, 0.6667, 0.5345], ["C", 0.0, 0.1667, 0.5345], ["Si", 0.1667, 0.5, 0.4927], ["Si", 0.3333, 0.8333, 0.4927], ["Si", 0.1667, 1.0, 0.4927], ["Si", 0.3333, 0.3333, 0.4927], ["Si", 0.5, 0.6667, 0.4927], ["Si", 0.5, 0.1667, 0.4927], ["Si", 0.6667, 0.5, 0.4927], ["Si", 0.8333, 0.8333, 0.4927], ["Si", 0.6667, 1.0, 0.4927], ["Si", 0.8333, 0.3333, 0.4927], ["Si", 0.0, 0.6667, 0.4927], ["Si", 0.0, 0.1667, 0.4927], ["C", 0.1667, 0.6667, 0.4788], ["C", 0.3333, 0.0, 0.4788], ["C", 0.1667, 0.1667, 0.4788], ["C", 0.3333, 0.5, 0.4788], ["C", 0.5, 0.8333, 0.4788], ["C", 0.5, 0.3333, 0.4788], ["C", 0.6667, 0.6667, 0.4788], ["C", 0.8333, 0.0, 0.4788], ["C", 0.6667, 0.1667, 0.4788], ["C", 0.8333, 0.5, 0.4788], ["C", 0.0, 0.8333, 0.4788], ["C", 0.0, 0.3333, 0.4788], ["Si", 0.1667, 0.6667, 0.4373], ["Si", 0.3333, 0.0, 0.4373], ["Si", 0.1667, 0.1667, 0.4373], ["Si", 0.3333, 0.5, 0.4373], ["Si", 0.5, 0.8333, 0.4373], ["Si", 0.5, 0.3333, 0.4373], ["Si", 0.6667, 0.6667, 0.4373], ["Si", 0.8333, 0.0, 0.4373], ["Si", 0.6667, 0.1667, 0.4373], ["Si", 0.8333, 0.5, 0.4373], ["Si", 0.0, 0.8333, 0.4373], ["Si", 0.0, 0.3333, 0.4373], ["C", 1.0, 0.5, 0.4235], ["C", 0.1667, 0.8333, 0.4235], ["C", 0.0, 0.0, 0.4235], ["C", 0.1667, 0.3333, 0.4235], ["C", 0.3333, 0.6667, 0.4235], ["C", 0.3333, 0.1667, 0.4235], ["C", 0.5, 0.5, 0.4235], ["C", 0.6667, 0.8333, 0.4235], ["C", 0.5, 1.0, 0.4235], ["C", 0.6667, 0.3333, 0.4235], ["C", 0.8333, 0.6667, 0.4235], ["C", 0.8333, 0.1667, 0.4235], ["Si", 1.0, 0.5, 0.3818], ["Si", 0.1667, 0.8333, 0.3818], ["Si", 0.0, 0.0, 0.3818], ["Si", 0.1667, 0.3333, 0.3818], ["Si", 0.3333, 0.6667, 0.3818], ["Si", 0.3333, 0.1667, 0.3818], ["Si", 0.5, 0.5, 0.3818], ["Si", 0.6667, 0.8333, 0.3818], ["Si", 0.5, 1.0, 0.3818], ["Si", 0.6667, 0.3333, 0.3818], ["Si", 0.8333, 0.6667, 0.3818], ["Si", 0.8333, 0.1667, 0.3818], ["C", 0.1667, 0.6667, 0.3679], ["C", 0.3333, 0.0, 0.3679], ["C", 0.1667, 0.1667, 0.3679], ["C", 0.3333, 0.5, 0.3679], ["C", 0.5, 0.8333, 0.3679], ["C", 0.5, 0.3333, 0.3679], ["C", 0.6667, 0.6667, 0.3679], ["C", 0.8333, 0.0, 0.3679], ["C", 0.6667, 0.1667, 0.3679], ["C", 0.8333, 0.5, 0.3679], ["C", 0.0, 0.8333, 0.3679], ["C", 0.0, 0.3333, 0.3679], ["H", 0.1667, 0.6667, 0.3443], ["H", 0.3333, 0.0, 0.3443], ["H", 0.1667, 0.1667, 0.3443], ["H", 0.3333, 0.5, 0.3443], ["H", 0.5, 0.8333, 0.3443], ["H", 0.5, 0.3333, 0.3443], ["H", 0.6667, 0.6667, 0.3443], ["H", 0.8333, 0.0, 0.3443], ["H", 0.6667, 0.1667, 0.3443], ["H", 0.8333, 0.5, 0.3443], ["H", 0.0, 0.8333, 0.3443], ["H", 0.0, 0.3333, 0.3443], ["Si", 0.998, 0.5017, 0.9995], ["Si", 0.1674, 0.8358, 0.9997], ["Si", 0.9976, 0.0027, 0.9995], ["Si", 0.1626, 0.334, 0.9978], ["Si", 0.3333, 0.67, 0.9971], ["Si", 0.331, 0.1664, 0.9988], ["Si", 0.5017, 0.503, 0.9992], ["Si", 0.6659, 0.8335, 0.0004], ["Si", 0.5014, 0.0013, 0.9981], ["Si", 0.6662, 0.3358, 0.9999], ["Si", 0.8354, 0.672, 0.9999], ["Si", 0.8319, 0.1698, 0.0007], ["C", 0.1664, 0.668, 0.0133], ["C", 0.3347, 0.0019, 0.0132], ["C", 0.1653, 0.1686, 0.0132], ["C", 0.332, 0.501, 0.0119], ["C", 0.4991, 0.834, 0.0134], ["C", 0.4978, 0.3341, 0.0134], ["C", 0.6666, 0.6678, 0.0144], ["C", 0.8321, 0.002, 0.014], ["C", 0.6656, 0.1686, 0.0139], ["C", 0.8328, 0.5029, 0.0139], ["C", 0.0017, 0.8381, 0.0139], ["C", 0.9992, 0.3358, 0.014], ["Si", 0.1669, 0.6669, 0.0548], ["Si", 0.3338, 0.0004, 0.0548], ["Si", 0.1665, 0.1672, 0.0548], ["Si", 0.3329, 0.5002, 0.0542], ["Si", 0.4993, 0.8332, 0.0548], ["Si", 0.4994, 0.3333, 0.055], ["Si", 0.6664, 0.6665, 0.0554], ["Si", 0.8332, 0.0003, 0.0553], ["Si", 0.6662, 0.1667, 0.0552], ["Si", 0.8333, 0.5005, 0.0552], ["Si", 0.0005, 0.8344, 0.0552], ["Si", 0.0002, 0.3339, 0.0552], ["C", 0.1667, 0.5, 0.0692], ["C", 0.3333, 0.8333, 0.0692], ["C", 0.1667, 1.0, 0.0692], ["C", 0.3333, 0.3333, 0.0692], ["C", 0.5, 0.6667, 0.0692], ["C", 0.5, 0.1667, 0.0692], ["C", 0.6667, 0.5, 0.0692], ["C", 0.8333, 0.8333, 0.0692], ["C", 0.6667, 1.0, 0.0692], ["C", 0.8333, 0.3333, 0.0692], ["C", 0.0, 0.6667, 0.0692], ["C", 0.0, 0.1667, 0.0692], ["Si", 0.1667, 0.5, 0.1109], ["Si", 0.3333, 0.8333, 0.1109], ["Si", 0.1667, 1.0, 0.1109], ["Si", 0.3333, 0.3333, 0.1109], ["Si", 0.5, 0.6667, 0.1109], ["Si", 0.5, 0.1667, 0.1109], ["Si", 0.6667, 0.5, 0.1109], ["Si", 0.8333, 0.8333, 0.1109], ["Si", 0.6667, 1.0, 0.1109], ["Si", 0.8333, 0.3333, 0.1109], ["Si", 0.0, 0.6667, 0.1109], ["Si", 0.0, 0.1667, 0.1109], ["C", 0.1667, 0.6667, 0.1248], ["C", 0.3333, 0.0, 0.1248], ["C", 0.1667, 0.1667, 0.1248], ["C", 0.3333, 0.5, 0.1248], ["C", 0.5, 0.8333, 0.1248], ["C", 0.5, 0.3333, 0.1248], ["C", 0.6667, 0.6667, 0.1248], ["C", 0.8333, 0.0, 0.1248], ["C", 0.6667, 0.1667, 0.1248], ["C", 0.8333, 0.5, 0.1248], ["C", 0.0, 0.8333, 0.1248], ["C", 0.0, 0.3333, 0.1248], ["Si", 0.1667, 0.6667, 0.1664], ["Si", 0.3333, 0.0, 0.1664], ["Si", 0.1667, 0.1667, 0.1664], ["Si", 0.3333, 0.5, 0.1664], ["Si", 0.5, 0.8333, 0.1664], ["Si", 0.5, 0.3333, 0.1664], ["Si", 0.6667, 0.6667, 0.1664], ["Si", 0.8333, 0.0, 0.1664], ["Si", 0.6667, 0.1667, 0.1664], ["Si", 0.8333, 0.5, 0.1664], ["Si", 0.0, 0.8333, 0.1664], ["Si", 0.0, 0.3333, 0.1664], ["C", 1.0, 0.5, 0.1801], ["C", 0.1667, 0.8333, 0.1801], ["C", 0.0, 0.0, 0.1801], ["C", 0.1667, 0.3333, 0.1801], ["C", 0.3333, 0.6667, 0.1801], ["C", 0.3333, 0.1667, 0.1801], ["C", 0.5, 0.5, 0.1801], ["C", 0.6667, 0.8333, 0.1801], ["C", 0.5, 1.0, 0.1801], ["C", 0.6667, 0.3333, 0.1801], ["C", 0.8333, 0.6667, 0.1801], ["C", 0.8333, 0.1667, 0.1801], ["Si", 1.0, 0.5, 0.2219], ["Si", 0.1667, 0.8333, 0.2219], ["Si", 0.0, 0.0, 0.2219], ["Si", 0.1667, 0.3333, 0.2219], ["Si", 0.3333, 0.6667, 0.2219], ["Si", 0.3333, 0.1667, 0.2219], ["Si", 0.5, 0.5, 0.2219], ["Si", 0.6667, 0.8333, 0.2219], ["Si", 0.5, 1.0, 0.2219], ["Si", 0.6667, 0.3333, 0.2219], ["Si", 0.8333, 0.6667, 0.2219], ["Si", 0.8333, 0.1667, 0.2219], ["C", 0.1667, 0.6667, 0.2357], ["C", 0.3333, 0.0, 0.2357], ["C", 0.1667, 0.1667, 0.2357], ["C", 0.3333, 0.5, 0.2357], ["C", 0.5, 0.8333, 0.2357], ["C", 0.5, 0.3333, 0.2357], ["C", 0.6667, 0.6667, 0.2357], ["C", 0.8333, 0.0, 0.2357], ["C", 0.6667, 0.1667, 0.2357], ["C", 0.8333, 0.5, 0.2357], ["C", 0.0, 0.8333, 0.2357], ["C", 0.0, 0.3333, 0.2357], ["H", 0.1667, 0.6667, 0.2593], ["H", 0.3333, 0.0, 0.2593], ["H", 0.1667, 0.1667, 0.2593], ["H", 0.3333, 0.5, 0.2593], ["H", 0.5, 0.8333, 0.2593], ["H", 0.5, 0.3333, 0.2593], ["H", 0.6667, 0.6667, 0.2593], ["H", 0.8333, 0.0, 0.2593], ["H", 0.6667, 0.1667, 0.2593], ["H", 0.8333, 0.5, 0.2593], ["H", 0.0, 0.8333, 0.2593], ["H", 0.0, 0.3333, 0.2593], ["O", 0.4527, 0.491, 0.8118], ["Sm", 0.819, 0.3418, 0.9301], ["Sm", 0.1476, 0.9881, 0.9313], ["O", 0.4952, 0.9965, 0.6416], ["Sm", 0.8815, 0.1529, 0.864], ["O", 0.9908, 0.5006, 0.9636], ["O", 0.5193, 0.5105, 0.9632], ["Ga", 0.4536, 0.0843, 0.8886], ["O", 0.6642, 0.848, 0.6411], ["O", 0.8455, 0.0088, 0.756], ["O", 0.9663, 0.1595, 0.805], ["O", 0.2017, 0.4859, 0.6921], ["Ga", 0.4037, 0.3053, 0.7997], ["Sm", 0.9845, 0.3507, 0.6704], ["Sm", 0.6967, 0.5832, 0.8062], ["O", 0.7846, 0.6131, 0.7122], ["O", 0.1659, 0.4132, 0.7498], ["Sm", 0.4267, 0.8568, 0.8443], ["O", 0.2628, 0.8575, 0.8065], ["O", 0.1748, 0.3497, 0.6404], ["O", 0.2752, 0.9997, 0.7436], ["O", 0.4279, 0.4328, 0.8939], ["Sm", 0.7051, 0.9578, 0.797], ["Sm", 0.6152, 0.9402, 0.9293], ["O", 0.365, 0.3311, 0.7586], ["O", 0.5678, 0.3242, 0.8173], ["O", 0.9765, 0.1767, 0.6993], ["Ga", 0.1989, 0.5964, 0.7251], ["O", 0.6814, 0.3479, 0.6397], ["O", 0.1584, 0.4891, 0.8061], ["O", 0.9025, 0.4244, 0.7051], ["Ga", 0.2468, 0.2794, 0.8887], ["O", 0.5041, 0.9959, 0.7131], ["O", 0.9189, 0.5778, 0.8085], ["O", 0.6982, 0.9121, 0.701], ["Sm", 0.7606, 0.1354, 0.7313], ["O", 0.3213, 0.1435, 0.8999], ["O", 0.6113, 0.2276, 0.9063], ["O", 0.0979, 0.8011, 0.9034], ["O", 0.4151, 0.4355, 0.6937], ["Ga", 0.0397, 0.3266, 0.7825], ["O", 0.9039, 0.3522, 0.8441], ["O", 0.9935, 0.0122, 0.963], ["O", 0.6169, 0.0758, 0.7714], ["O", 0.1476, 0.6607, 0.7628], ["O", 0.486, 0.4913, 0.6389], ["Ga", 0.8607, 0.8676, 0.8524], ["Ga", 0.9871, 0.1688, 0.942], ["O", 0.328, 0.6764, 0.9617], ["Ga", 0.3358, 0.4972, 0.6618], ["O", 0.1759, 0.6543, 0.8491], ["Ga", 0.6152, 0.5881, 0.8874], ["Sm", 0.7379, 0.2901, 0.806], ["O", 0.0893, 0.1496, 0.9107], ["O", 0.1608, 0.8406, 0.6415], ["O", 0.8407, 0.6894, 0.9646], ["Sm", 0.9709, 0.6439, 0.8708], ["Sm", 0.2079, 0.2885, 0.7169], ["O", 0.5126, 0.0008, 0.9628], ["Ga", 0.1163, 0.6573, 0.8047], ["Ga", 0.1069, 0.4548, 0.8464], ["O", 0.7037, 0.445, 0.7685], ["Sm", 0.4995, 0.8577, 0.6754], ["O", 0.0432, 0.8751, 0.8386], ["Ga", 0.1071, 0.8666, 0.7245], ["Ga", 0.4151, 0.1033, 0.7154], ["O", 0.1427, 0.3231, 0.9621], ["Sm", 0.9341, 0.6378, 0.6746], ["Sm", 0.0151, 0.9852, 0.7901], ["O", 0.703, 0.5334, 0.916], ["O", 0.7508, 0.6475, 0.8568], ["Sm", 0.7786, 0.8058, 0.7319], ["O", 0.1208, 0.7124, 0.708], ["O", 0.8814, 0.3244, 0.7658], ["O", 0.3258, 0.1582, 0.637], ["O", 0.4025, 0.0456, 0.8496], ["O", 0.9751, 0.8206, 0.7546], ["O", 0.032, 0.017, 0.6372], ["Sm", 0.8644, 0.9886, 0.6676], ["O", 0.8059, 0.8279, 0.8088], ["O", 0.3917, 0.712, 0.7339], ["Sm", 0.5723, 0.4551, 0.7338], ["O", 0.4723, 0.7895, 0.7992], ["O", 0.8475, 0.1611, 0.6408], ["O", 0.135, 0.3141, 0.8624], ["O", 0.1645, 0.8379, 0.9638], ["Sm", 0.1538, 0.6659, 0.9339], ["Sm", 0.4999, 0.3159, 0.6651], ["O", 0.8339, 0.1724, 0.9645], ["O", 0.8328, 0.6857, 0.6394], ["O", 0.2403, 0.1306, 0.8072], ["O", 0.5711, 0.2796, 0.7089], ["O", 0.0146, 0.8928, 0.6908], ["O", 0.6124, 0.6523, 0.7607], ["O", 0.2841, 0.1267, 0.6912], ["O", 0.8307, 0.1382, 0.9113], ["O", 0.3531, 0.6654, 0.6423], ["O", 0.4538, 0.9092, 0.894], ["Ga", 0.6842, 0.6699, 0.9438], ["O", 0.6369, 0.7451, 0.9097], ["Sm", 0.3926, 0.8871, 0.7621], ["Sm", 0.9098, 0.5405, 0.7469], ["Sm", 0.3819, 0.5736, 0.7764], ["O", 0.6696, 0.8264, 0.9645], ["O", 0.3261, 0.1627, 0.9628], ["O", 0.9945, 0.5025, 0.9021], ["Sm", 0.4985, 0.3269, 0.9322], ["Ga", 0.1721, 0.0019, 0.6604], ["Ga", 0.2347, 0.9868, 0.8306], ["O", 0.9977, 0.5184, 0.6403], ["O", 0.6722, 0.045, 0.8375], ["O", 0.6658, 0.3364, 0.9643]]}, "structure_after_r2scan": {"lattice_angstrom": [[9.228, 5.328, 0.0], [-9.228, 5.328, 0.0], [0.0, 0.0, 45.396]], "sites_fractional": [["Si", 0.9998, 0.5055, 0.6035], ["Si", 0.1664, 0.8331, 0.604], ["Si", 0.0067, 0.0033, 0.6009], ["Si", 0.1663, 0.3337, 0.6036], ["Si", 0.3332, 0.6641, 0.6047], ["Si", 0.3325, 0.1656, 0.6012], ["Si", 0.4977, 0.4985, 0.6035], ["Si", 0.6583, 0.8304, 0.6039], ["Si", 0.4985, 0.0035, 0.6051], ["Si", 0.6757, 0.3408, 0.6045], ["Si", 0.8311, 0.6756, 0.603], ["Si", 0.8309, 0.1609, 0.6038], ["C", 0.1692, 0.668, 0.5906], ["C", 0.3322, 0.9988, 0.5894], ["C", 0.1689, 0.1714, 0.5882], ["C", 0.3323, 0.4996, 0.5898], ["C", 0.4958, 0.8346, 0.5904], ["C", 0.5032, 0.334, 0.5904], ["C", 0.6613, 0.6663, 0.5896], ["C", 0.8325, 0.9959, 0.5901], ["C", 0.6677, 0.1686, 0.5909], ["C", 0.8355, 0.5076, 0.5896], ["C", 0.0024, 0.8349, 0.5888], ["C", 0.9979, 0.3335, 0.591], ["Si", 0.1675, 0.6673, 0.5486], ["Si", 0.333, 0.999, 0.5481], ["Si", 0.1671, 0.1679, 0.5474], ["Si", 0.3331, 0.5001, 0.5483], ["Si", 0.4987, 0.8333, 0.5486], ["Si", 0.5011, 0.3336, 0.5484], ["Si", 0.6653, 0.6664, 0.5482], ["Si", 0.8327, 0.9987, 0.5483], ["Si", 0.6666, 0.1669, 0.5488], ["Si", 0.8335, 0.5013, 0.5483], ["Si", 0.0006, 0.8332, 0.5478], ["Si", 0.9994, 0.3332, 0.5487], ["C", 0.1667, 0.5, 0.5345], ["C", 0.3333, 0.8333, 0.5345], ["C", 0.1667, 1.0, 0.5345], ["C", 0.3333, 0.3333, 0.5345], ["C", 0.5, 0.6667, 0.5345], ["C", 0.5, 0.1667, 0.5345], ["C", 0.6667, 0.5, 0.5345], ["C", 0.8333, 0.8333, 0.5345], ["C", 0.6667, 1.0, 0.5345], ["C", 0.8333, 0.3333, 0.5345], ["C", 0.0, 0.6667, 0.5345], ["C", 0.0, 0.1667, 0.5345], ["Si", 0.1667, 0.5, 0.4927], ["Si", 0.3333, 0.8333, 0.4927], ["Si", 0.1667, 1.0, 0.4927], ["Si", 0.3333, 0.3333, 0.4927], ["Si", 0.5, 0.6667, 0.4927], ["Si", 0.5, 0.1667, 0.4927], ["Si", 0.6667, 0.5, 0.4927], ["Si", 0.8333, 0.8333, 0.4927], ["Si", 0.6667, 1.0, 0.4927], ["Si", 0.8333, 0.3333, 0.4927], ["Si", 0.0, 0.6667, 0.4927], ["Si", 0.0, 0.1667, 0.4927], ["C", 0.1667, 0.6667, 0.4788], ["C", 0.3333, 0.0, 0.4788], ["C", 0.1667, 0.1667, 0.4788], ["C", 0.3333, 0.5, 0.4788], ["C", 0.5, 0.8333, 0.4788], ["C", 0.5, 0.3333, 0.4788], ["C", 0.6667, 0.6667, 0.4788], ["C", 0.8333, 0.0, 0.4788], ["C", 0.6667, 0.1667, 0.4788], ["C", 0.8333, 0.5, 0.4788], ["C", 0.0, 0.8333, 0.4788], ["C", 0.0, 0.3333, 0.4788], ["Si", 0.1667, 0.6667, 0.4373], ["Si", 0.3333, 0.0, 0.4373], ["Si", 0.1667, 0.1667, 0.4373], ["Si", 0.3333, 0.5, 0.4373], ["Si", 0.5, 0.8333, 0.4373], ["Si", 0.5, 0.3333, 0.4373], ["Si", 0.6667, 0.6667, 0.4373], ["Si", 0.8333, 0.0, 0.4373], ["Si", 0.6667, 0.1667, 0.4373], ["Si", 0.8333, 0.5, 0.4373], ["Si", 0.0, 0.8333, 0.4373], ["Si", 0.0, 0.3333, 0.4373], ["C", 1.0, 0.5, 0.4235], ["C", 0.1667, 0.8333, 0.4235], ["C", 0.0, 0.0, 0.4235], ["C", 0.1667, 0.3333, 0.4235], ["C", 0.3333, 0.6667, 0.4235], ["C", 0.3333, 0.1667, 0.4235], ["C", 0.5, 0.5, 0.4235], ["C", 0.6667, 0.8333, 0.4235], ["C", 0.5, 1.0, 0.4235], ["C", 0.6667, 0.3333, 0.4235], ["C", 0.8333, 0.6667, 0.4235], ["C", 0.8333, 0.1667, 0.4235], ["Si", 1.0, 0.5, 0.3818], ["Si", 0.1667, 0.8333, 0.3818], ["Si", 0.0, 0.0, 0.3818], ["Si", 0.1667, 0.3333, 0.3818], ["Si", 0.3333, 0.6667, 0.3818], ["Si", 0.3333, 0.1667, 0.3818], ["Si", 0.5, 0.5, 0.3818], ["Si", 0.6667, 0.8333, 0.3818], ["Si", 0.5, 1.0, 0.3818], ["Si", 0.6667, 0.3333, 0.3818], ["Si", 0.8333, 0.6667, 0.3818], ["Si", 0.8333, 0.1667, 0.3818], ["C", 0.1667, 0.6667, 0.3679], ["C", 0.3333, 0.0, 0.3679], ["C", 0.1667, 0.1667, 0.3679], ["C", 0.3333, 0.5, 0.3679], ["C", 0.5, 0.8333, 0.3679], ["C", 0.5, 0.3333, 0.3679], ["C", 0.6667, 0.6667, 0.3679], ["C", 0.8333, 0.0, 0.3679], ["C", 0.6667, 0.1667, 0.3679], ["C", 0.8333, 0.5, 0.3679], ["C", 0.0, 0.8333, 0.3679], ["C", 0.0, 0.3333, 0.3679], ["H", 0.1667, 0.6667, 0.3443], ["H", 0.3333, 0.0, 0.3443], ["H", 0.1667, 0.1667, 0.3443], ["H", 0.3333, 0.5, 0.3443], ["H", 0.5, 0.8333, 0.3443], ["H", 0.5, 0.3333, 0.3443], ["H", 0.6667, 0.6667, 0.3443], ["H", 0.8333, 0.0, 0.3443], ["H", 0.6667, 0.1667, 0.3443], ["H", 0.8333, 0.5, 0.3443], ["H", 0.0, 0.8333, 0.3443], ["H", 0.0, 0.3333, 0.3443], ["Si", 0.0002, 0.5002, 0.9987], ["Si", 0.169, 0.8319, 1.0], ["Si", 0.9965, 0.0008, 0.0002], ["Si", 0.1624, 0.3317, 0.998], ["Si", 0.3384, 0.6694, 0.9987], ["Si", 0.3276, 0.1613, 0.9997], ["Si", 0.5005, 0.4985, 0.9996], ["Si", 0.6658, 0.8352, 0.0024], ["Si", 0.4995, 0.0014, 0.0003], ["Si", 0.6688, 0.3337, 0.0001], ["Si", 0.8352, 0.6692, 0.9995], ["Si", 0.8313, 0.1679, 0.0011], ["C", 0.1676, 0.6647, 0.0133], ["C", 0.332, 0.999, 0.0142], ["C", 0.1641, 0.1666, 0.0135], ["C", 0.3323, 0.4978, 0.0122], ["C", 0.4997, 0.8345, 0.0147], ["C", 0.4978, 0.3303, 0.0129], ["C", 0.666, 0.666, 0.0141], ["C", 0.8325, 0.0013, 0.0147], ["C", 0.666, 0.1675, 0.0145], ["C", 0.8344, 0.502, 0.0133], ["C", 0.0012, 0.835, 0.0132], ["C", 0.9992, 0.3341, 0.0137], ["Si", 0.1671, 0.6662, 0.0549], ["Si", 0.3333, 1.0, 0.0554], ["Si", 0.1664, 0.167, 0.055], ["Si", 0.333, 0.4995, 0.0545], ["Si", 0.4997, 0.8337, 0.0556], ["Si", 0.4995, 0.3327, 0.0549], ["Si", 0.6666, 0.6663, 0.0555], ["Si", 0.8336, 0.0007, 0.0558], ["Si", 0.6668, 0.167, 0.0555], ["Si", 0.8341, 0.5007, 0.055], ["Si", 0.0005, 0.8339, 0.055], ["Si", 0.0004, 0.3341, 0.0551], ["C", 0.1667, 0.5, 0.0692], ["C", 0.3333, 0.8333, 0.0692], ["C", 0.1667, 1.0, 0.0692], ["C", 0.3333, 0.3333, 0.0692], ["C", 0.5, 0.6667, 0.0692], ["C", 0.5, 0.1667, 0.0692], ["C", 0.6667, 0.5, 0.0692], ["C", 0.8333, 0.8333, 0.0692], ["C", 0.6667, 1.0, 0.0692], ["C", 0.8333, 0.3333, 0.0692], ["C", 0.0, 0.6667, 0.0692], ["C", 0.0, 0.1667, 0.0692], ["Si", 0.1667, 0.5, 0.1109], ["Si", 0.3333, 0.8333, 0.1109], ["Si", 0.1667, 1.0, 0.1109], ["Si", 0.3333, 0.3333, 0.1109], ["Si", 0.5, 0.6667, 0.1109], ["Si", 0.5, 0.1667, 0.1109], ["Si", 0.6667, 0.5, 0.1109], ["Si", 0.8333, 0.8333, 0.1109], ["Si", 0.6667, 1.0, 0.1109], ["Si", 0.8333, 0.3333, 0.1109], ["Si", 0.0, 0.6667, 0.1109], ["Si", 0.0, 0.1667, 0.1109], ["C", 0.1667, 0.6667, 0.1248], ["C", 0.3333, 0.0, 0.1248], ["C", 0.1667, 0.1667, 0.1248], ["C", 0.3333, 0.5, 0.1248], ["C", 0.5, 0.8333, 0.1248], ["C", 0.5, 0.3333, 0.1248], ["C", 0.6667, 0.6667, 0.1248], ["C", 0.8333, 0.0, 0.1248], ["C", 0.6667, 0.1667, 0.1248], ["C", 0.8333, 0.5, 0.1248], ["C", 0.0, 0.8333, 0.1248], ["C", 0.0, 0.3333, 0.1248], ["Si", 0.1667, 0.6667, 0.1664], ["Si", 0.3333, 0.0, 0.1664], ["Si", 0.1667, 0.1667, 0.1664], ["Si", 0.3333, 0.5, 0.1664], ["Si", 0.5, 0.8333, 0.1664], ["Si", 0.5, 0.3333, 0.1664], ["Si", 0.6667, 0.6667, 0.1664], ["Si", 0.8333, 0.0, 0.1664], ["Si", 0.6667, 0.1667, 0.1664], ["Si", 0.8333, 0.5, 0.1664], ["Si", 0.0, 0.8333, 0.1664], ["Si", 0.0, 0.3333, 0.1664], ["C", 1.0, 0.5, 0.1801], ["C", 0.1667, 0.8333, 0.1801], ["C", 0.0, 0.0, 0.1801], ["C", 0.1667, 0.3333, 0.1801], ["C", 0.3333, 0.6667, 0.1801], ["C", 0.3333, 0.1667, 0.1801], ["C", 0.5, 0.5, 0.1801], ["C", 0.6667, 0.8333, 0.1801], ["C", 0.5, 1.0, 0.1801], ["C", 0.6667, 0.3333, 0.1801], ["C", 0.8333, 0.6667, 0.1801], ["C", 0.8333, 0.1667, 0.1801], ["Si", 1.0, 0.5, 0.2219], ["Si", 0.1667, 0.8333, 0.2219], ["Si", 0.0, 0.0, 0.2219], ["Si", 0.1667, 0.3333, 0.2219], ["Si", 0.3333, 0.6667, 0.2219], ["Si", 0.3333, 0.1667, 0.2219], ["Si", 0.5, 0.5, 0.2219], ["Si", 0.6667, 0.8333, 0.2219], ["Si", 0.5, 1.0, 0.2219], ["Si", 0.6667, 0.3333, 0.2219], ["Si", 0.8333, 0.6667, 0.2219], ["Si", 0.8333, 0.1667, 0.2219], ["C", 0.1667, 0.6667, 0.2357], ["C", 0.3333, 0.0, 0.2357], ["C", 0.1667, 0.1667, 0.2357], ["C", 0.3333, 0.5, 0.2357], ["C", 0.5, 0.8333, 0.2357], ["C", 0.5, 0.3333, 0.2357], ["C", 0.6667, 0.6667, 0.2357], ["C", 0.8333, 0.0, 0.2357], ["C", 0.6667, 0.1667, 0.2357], ["C", 0.8333, 0.5, 0.2357], ["C", 0.0, 0.8333, 0.2357], ["C", 0.0, 0.3333, 0.2357], ["H", 0.1667, 0.6667, 0.2593], ["H", 0.3333, 0.0, 0.2593], ["H", 0.1667, 0.1667, 0.2593], ["H", 0.3333, 0.5, 0.2593], ["H", 0.5, 0.8333, 0.2593], ["H", 0.5, 0.3333, 0.2593], ["H", 0.6667, 0.6667, 0.2593], ["H", 0.8333, 0.0, 0.2593], ["H", 0.6667, 0.1667, 0.2593], ["H", 0.8333, 0.5, 0.2593], ["H", 0.0, 0.8333, 0.2593], ["H", 0.0, 0.3333, 0.2593], ["O", 0.4368, 0.4822, 0.8193], ["Sm", 0.8276, 0.3407, 0.9275], ["Sm", 0.1289, 0.9632, 0.9319], ["O", 0.4932, 0.0078, 0.6411], ["Sm", 0.9093, 0.1333, 0.8655], ["O", 0.9986, 0.498, 0.9624], ["O", 0.5196, 0.5019, 0.963], ["Ga", 0.4292, 0.0397, 0.8892], ["O", 0.6396, 0.8303, 0.6398], ["O", 0.8518, 0.9923, 0.7544], ["O", 0.9495, 0.1305, 0.806], ["O", 0.1863, 0.4681, 0.6931], ["Ga", 0.3776, 0.2897, 0.8093], ["Sm", 0.9656, 0.3325, 0.6682], ["Sm", 0.6777, 0.5637, 0.8069], ["O", 0.7414, 0.5709, 0.7101], ["O", 0.1392, 0.3848, 0.7511], ["Sm", 0.4269, 0.7924, 0.8524], ["O", 0.1799, 0.838, 0.8029], ["O", 0.1685, 0.338, 0.6403], ["O", 0.2237, 0.9821, 0.7449], ["O", 0.4325, 0.4167, 0.8971], ["Sm", 0.6948, 0.9277, 0.7958], ["Sm", 0.6124, 0.9553, 0.9317], ["O", 0.3339, 0.3052, 0.7683], ["O", 0.5471, 0.306, 0.8229], ["O", 0.954, 0.151, 0.6978], ["Ga", 0.1877, 0.5731, 0.7269], ["O", 0.6962, 0.3628, 0.6405], ["O", 0.1224, 0.4578, 0.8104], ["O", 0.8503, 0.3595, 0.7064], ["Ga", 0.2524, 0.2657, 0.888], ["O", 0.4458, 0.9536, 0.7155], ["O", 0.8923, 0.5471, 0.8167], ["O", 0.6711, 0.9026, 0.701], ["Sm", 0.7403, 0.1259, 0.7292], ["O", 0.3126, 0.1191, 0.8977], ["O", 0.5907, 0.1619, 0.91], ["O", 0.0788, 0.7663, 0.907], ["O", 0.3946, 0.4136, 0.6945], ["Ga", 0.0177, 0.3009, 0.7851], ["O", 0.8829, 0.3122, 0.8489], ["O", 0.9863, 0.0065, 0.9636], ["O", 0.6005, 0.053, 0.7742], ["O", 0.1265, 0.6289, 0.7654], ["O", 0.4828, 0.4856, 0.6399], ["Ga", 0.8522, 0.835, 0.8473], ["Ga", 0.9889, 0.165, 0.9426], ["O", 0.3528, 0.679, 0.9633], ["Ga", 0.3258, 0.4827, 0.6616], ["O", 0.1679, 0.6478, 0.8481], ["Ga", 0.6219, 0.5596, 0.8906], ["Sm", 0.7238, 0.2763, 0.8088], ["O", 0.0866, 0.1435, 0.9091], ["O", 0.1601, 0.833, 0.6409], ["O", 0.8321, 0.6805, 0.9634], ["Sm", 0.9443, 0.6177, 0.8732], ["Sm", 0.1734, 0.2554, 0.7161], ["O", 0.5029, 0.0064, 0.965], ["Ga", 0.0881, 0.6294, 0.807], ["Ga", 0.0864, 0.4448, 0.8552], ["O", 0.683, 0.4185, 0.7712], ["Sm", 0.4711, 0.8461, 0.673], ["O", 0.035, 0.8706, 0.8555], ["Ga", 0.0753, 0.83, 0.7232], ["Ga", 0.3737, 0.0736, 0.717], ["O", 0.1439, 0.3193, 0.9621], ["Sm", 0.9032, 0.6138, 0.6712], ["Sm", 0.0386, 0.9817, 0.7829], ["O", 0.7326, 0.4806, 0.9043], ["O", 0.7298, 0.6453, 0.8569], ["Sm", 0.7472, 0.7776, 0.7302], ["O", 0.0903, 0.6721, 0.7093], ["O", 0.8623, 0.3015, 0.768], ["O", 0.3231, 0.1538, 0.6371], ["O", 0.3886, 0.9823, 0.85], ["O", 0.9393, 0.7701, 0.7527], ["O", 0.033, 0.0182, 0.6368], ["Sm", 0.8425, 0.954, 0.6654], ["O", 0.8342, 0.8202, 0.8076], ["O", 0.3747, 0.6863, 0.7388], ["Sm", 0.5333, 0.4231, 0.7378], ["O", 0.4412, 0.7732, 0.8028], ["O", 0.8319, 0.1411, 0.6397], ["O", 0.1566, 0.3189, 0.8616], ["O", 0.1711, 0.8273, 0.9642], ["Sm", 0.1848, 0.6611, 0.9323], ["Sm", 0.5, 0.3035, 0.6667], ["O", 0.8301, 0.166, 0.9647], ["O", 0.8282, 0.7045, 0.6382], ["O", 0.2207, 0.1136, 0.8186], ["O", 0.54, 0.2443, 0.7141], ["O", 0.9919, 0.8621, 0.69], ["O", 0.5971, 0.6425, 0.7661], ["O", 0.2606, 0.1045, 0.6907], ["O", 0.8401, 0.1331, 0.912], ["O", 0.3365, 0.6494, 0.6418], ["O", 0.4083, 0.8569, 0.9009], ["Ga", 0.6719, 0.6784, 0.949], ["O", 0.6499, 0.721, 0.9111], ["Sm", 0.361, 0.8669, 0.7654], ["Sm", 0.8868, 0.5098, 0.7451], ["Sm", 0.3437, 0.5447, 0.7816], ["O", 0.6687, 0.8341, 0.9661], ["O", 0.3146, 0.1492, 0.9635], ["O", 0.0345, 0.4805, 0.8962], ["Sm", 0.4938, 0.2961, 0.934], ["Ga", 0.1662, 0.992, 0.6581], ["Ga", 0.2142, 0.9538, 0.8357], ["O", 0.9997, 0.5178, 0.6393], ["O", 0.6821, 0.9546, 0.8458], ["O", 0.6754, 0.3346, 0.9642]]}, "definitions": "The barrier for holes is the channel's valence edge less the insulator's, and that for electrons is the insulator's conduction edge less the channel's. By our own rule, the glass's valence edge passes over one filled level for every 20 anions, which in oxides usually puts it 0.2 to 0.7 eV under the highest, and with nitrogen can put it further. Its conduction edge passes over up to as many empty levels that are spread over fewer than ten atoms.", "run_times": ["r²SCAN and HSE06 on the channel's crystal in our DFT code (8 atoms): 8 s on 16 vCPUs (Intel Xeon).", "melt, quench and vibrations of the glass with PET-MAD, 6 runs (105 atoms): 1,373 to 2,282 s each on 4 vCPUs (AMD EPYC).", "r²SCAN relaxation of the glass in our DFT code, 6 runs (105 atoms): 150 to 548 s each on 16 vCPUs (AMD EPYC, Intel Xeon).", "levels of the glass in our DFT code, once with HSE06 and twice with dielectric-dependent PBE0, 6 runs (105 atoms): 307 to 929 s each on 16 vCPUs (AMD EPYC, Intel Xeon).", "melt and quench of the insulator on the channel with PET-MAD, 10 runs (280 atoms): 977 to 1,417 s each on 16 vCPUs (AMD EPYC, Intel Xeon).", "r²SCAN relaxation of the stack in our DFT code, 10 runs (376 atoms): 235 to 572 s each on 16 vCPUs (AMD EPYC, Intel Xeon)."]}